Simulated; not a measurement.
{"formula": "AlCl3", "space_group": "C2/m", "property": "relaxed structure and ground state", "method": {"name": "SCAN", "program": "VASP 6.6.1", "in_general": "The crystal is relaxed with density functional theory in VASP, a plane-wave PAW code, using SCAN, a meta-GGA functional, with spin. DFT starts from a learned potential's guess (PET-MAD or PET-OMat) where that lies near the starting structure, and from the starting structure too where the guess goes far. A few collinear magnetic orders are tried wherever a moment survives, and the relaxation keeps the starting symmetry unless such an order lowers it. All this is at 0 K, for perfectly ordered crystals, without zero-point energy, spin–orbit coupling, a Hubbard U or long-range dispersion forces. VASP gives the energies, forces and stresses, and our own optimiser moves the atoms and the cell, with the stress corrected for the finite cutoff."}, "structure": {"cell": {"a": 5.946, "b": 10.298, "c": 6.301, "beta": 107.79}, "sites": [["Al", "4g", 0, 0.1665, 0], ["Cl", "4i", 0.211, 0, 0.2212], ["Cl", "8j", 0.2488, 0.1801, 0.7797]], "relaxed_in": "SCAN", "starting_structure": "a measured one from the Crystallography Open Database", "before_relaxation": {"space_group": "C2/m", "cell": {"a": 5.914, "b": 10.234, "c": 6.148, "beta": 108.25}, "sites": [["Al", "4g", 0, 0.1662, 0], ["Cl", "4i", 0.2147, 0, 0.2263], ["Cl", "8j", 0.2482, 0.1787, 0.7752]]}}, "values": {"volume_Å3_per_atom": 22.96, "density_g_per_cm3": 2.41, "formation_energy_eV_per_atom": -1.809, "band_gap_eV": 5.96, "least_direct_gap_eV": 6.02, "magnetic_order": "none"}, "measured": ["Measured at an unlisted temperature: a = 5.914 Å, b = 10.234 Å, c = 6.148 Å and β = 108.25° (Zhurnal Neorganicheskoi Khimii 37, 266, 1992; COD 1535669). The relaxed volume is 4.0% larger. In the measured cell, the relaxed fractional coordinates put every atom within 0.04 Å of its measured place."], "notes_on_the_results": {"notes": ["Relaxed AlCl₃: space group C2/m, 8 atoms in the primitive cell, 22.96 Å³ per atom, 2.41 g/cm³", "Neighbours: Al has 6 Cl at 2.32 Å [AlCl₆ octahedron, angles 85 to 94°]. Cl1 has 2 Al at 2.32 Å (95° apart). Cl2 has 2 Al at 2.32 Å (95° apart). The shortest Al–Al distance is 3.43 Å.", "The strongest bonds, judged by their lengths, form layers, and the shortest contact between those is Cl–Cl at 3.81 Å.", "Formation energy: −1.809 eV per atom, from fcc Al (space group Fm-3m) and Cl₂ molecules.", "Magnetism: no moments survive from a start with parallel spins.", "Band gap (SCAN): 5.96 eV, indirect, from the zone-boundary point k = (0, 1, 0) to the zone-boundary point k = (0.5, 0.5, −0.5). The least direct gap is 6.02 eV, at the zone-boundary point k = (0, 1, 0). Here k is in the reciprocal axes of the conventional cell."]}, "run_times": {"this_calculation": ["VASP, SCAN single point (8 atoms, 3×3×3 k-mesh, spin-polarised, light settings): 80 s on 4 vCPUs (Intel Xeon).", "The learned potential PET-OMat, finite-difference Hessian to precondition DFT's relaxation, 2 runs (8 atoms): 12 to 18 s each on 4 vCPUs (Intel Xeon).", "VASP, SCAN relaxation (8 atoms, 3×3×3 k-mesh, 5 steps): 3.4 min on 4 vCPUs (Intel Xeon).", "VASP, SCAN relaxation (8 atoms, 5×5×5 k-mesh, 3 steps): 3.2 min on 16 vCPUs (AMD EPYC).", "VASP, SCAN single point with band energies (8 atoms, 60 k-points, bands at 161 k-points): 6.7 min on 4 vCPUs (Intel Xeon).", "Together these used 99 vCPU-minutes."]}}